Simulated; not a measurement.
{"formula": "Pb2HgO2I2", "space_group": "C2/m", "property": "spin–orbit splittings at the band edges", "method": {"name": "r²SCAN with spin–orbit coupling", "program": "dft", "known_error": "In our tests on 11 semiconductors with no atom heavier than tellurium, r²SCAN's split-off energies were typically 5% under the measured ones (in Carrier and Wei, arXiv:cond-mat/0403409), while its gaps are usually too narrow, and its spin splittings have had only one test against measurement (Sakano et al., arXiv:1205.3005)."}, "notes": ["The bands, and so the gap, were made self-consistent with spin–orbit coupling, with no atom moved.", "The crystal has an inversion, which with time reversal keeps every level twofold, so no band's spins are split.", "Coordinates of k are in the reciprocal axes of the conventional cell.", "The remaining notes are on the crystal's structure and ground state.", "The gap in r²SCAN+rVV10 is typically 20 to 30% too narrow, by our tests.", "With spin–orbit coupling a gap in r²SCAN+rVV10 is usually too narrow, so it needn't be nearer the real one than the gap without."], "values": {"r²SCAN_gap_without_the_coupling_eV": 2.1, "r²SCAN_gap_with_the_coupling_eV": 1.8, "valence_top_at": "zone-boundary point k = (0, 0, 0.5)", "conduction_bottom_at": "near k = (0, 0.33, 0)", "valence_spin_splitting_meV": 0, "valence_spin_splitting_coefficient_α_eV_Å": 0, "conduction_spin_splitting_meV": 0, "conduction_spin_splitting_coefficient_α_eV_Å": 0}, "structure": {"cell": {"a": 12.11, "b": 4.097, "c": 8.621, "beta": 123.05}, "sites": [["Pb", "4i", 0.19, 0, 0.7847], ["Hg", "2a", 0, 0, 0], ["O", "4i", 0.1895, 0, 0.056], ["I", "4i", 0.4264, 0, 0.6574]], "relaxed_in": "r²SCAN+rVV10", "starting_structure": "a calculated one, made by putting other elements into a structure from the Materials Project or the Crystallography Open Database and relaxing it with the learned potential PET-OMat"}, "ground_state": {"method": "r²SCAN+rVV10", "program": "dft", "energy_above_hull_meV_per_atom": 0, "magnetic_order": "none"}, "notes_on_the_results": {"notes": ["Without the coupling, neither edge is a threefold level that lies clear of the other bands, so no split-off energy is given."]}, "run_times": {"this_property": ["r²SCAN single point, 2 runs (7 atoms): 10 s (60 k-points) and 20 s (216 k-points) on 4 vCPUs (Intel Xeon).", "r²SCAN single point with band energies, 3 runs (7 atoms, 60 k-points): from 11 s (bands at 107 k-points) to 25 s (bands at 40 k-points) on 4 vCPUs, summing to 47 s.", "r²SCAN+SOC single point with band energies (7 atoms, 60 k-points, with a search for the band edges over many further k-points): 13 s on 16 vCPUs (Intel Xeon).", "Together these used 8.6 vCPU-minutes."]}}